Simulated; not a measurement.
{"formula": "Ba2PtSe", "space_group": "P4/mmm", "property": "refractive index and optical absorption", "method": {"name": "r²SCAN+rVV10 by independent particles, moved to HSE06's gap, without excitons, local fields, phonons or spin–orbit coupling", "program": "dft", "known_error": "In our tests on 54 crystals with direct gaps over 1.2 eV, it missed the refractive index measured below the gap by 3% on average, while Abbe numbers were about a quarter too high, and absorption near the edge was often only half the measured."}, "notes": ["If p, d or f levels of Pt form a band edge, spin–orbit coupling mixes them, which can shrink the spread between polarisations.", "The onsets share the error of HSE06's gap. In our tests on nine compounds of Pd, Pt or Ir without moments, none an oxide, fluoride or chloride, HSE06 missed the measured gap by 0.3 eV on average, either way.", "The remaining notes are on the crystal's structure and ground state.", "The gap in r²SCAN+rVV10 is typically 20 to 30% too narrow, by our tests.", "With spin–orbit coupling a gap in r²SCAN+rVV10 is usually too narrow, so it needn't be nearer the real one than the gap without."], "caution": "Some of these results are doubtful; see the notes after them.", "structure": {"cell": {"a": 4.587, "c": 6.481}, "sites": [["Ba", "1a", 0, 0, 0], ["Ba", "1d", 0.5, 0.5, 0.5], ["Pt", "1b", 0, 0, 0.5], ["Se", "1c", 0.5, 0.5, 0]], "relaxed_in": "r²SCAN+rVV10", "starting_structure": "a calculated one from the Alexandria database"}, "values": {"refractive_index_at_long_wavelengths": 2.84, "electronic_permittivity": 8.09, "refractive_index_at_589_nm": 3.33, "refractive_index_at_589_nm_by_polarisation": {"across c": 3.33, "along c": 3.41}, "birefringence_at_long_wavelengths": 0.087, "birefringence_at_589_nm": 0.077, "abbe_number": null, "onset_of_direct_absorption_at_1_per_μm_eV": 1.62, "onset_above_band_gap_eV": 0.02, "onset_of_direct_absorption_at_10_per_μm_eV": 1.83, "direct_absorption_at_589_nm_per_μm": 14, "efficiency_of_an_ideal_solar_cell_0.5_μm_thick_by_direct_absorption_percent": 29.5}, "ground_state": {"method": "r²SCAN+rVV10", "program": "dft", "energy_above_hull_meV_per_atom": 100, "magnetic_order": "none"}, "notes_on_the_results": {"notes": ["Every transition is moved up by 0.07 eV, which makes the least direct gap 1.60 eV, as in HSE06. That is also its band gap.", "The transition across r²SCAN+rVV10's least direct gap, at R, is allowed: its Kane energy 2|p|²/m is 2.89 eV, as a mean over polarisations (4.3 across c and 0.00 along c).", "Some polarisation reaches 1 per μm at 1.61 eV, and at 2.02 eV all of them do, a spread of 0.41 eV. By axis, it is first reached at 1.61 eV across c and 2.02 eV along c.", "Up to 9 eV, the mean ε₂, smoothed by 0.1 eV, has peaks of 11 at 2.9 eV and 6.4 at 7.0 eV.", "Light of 589 nm lies above the direct gap, so the index there is the real part of a complex one, which we haven't tested and which can change fast with the wavelength. The mean index rises by 0.1296 from 656 to 486 nm, for an Abbe number of 18.0, which doesn't count, since the crystal absorbs at or near those wavelengths.", "Sunlight (AM1.5G) offers 25.4 mA/cm² above the band gap of 1.60 eV, of which a film 500 nm thick on a mirror, with no reflection at its front, absorbs 24.6. With only the radiative loss of a perfect absorber with that gap, a film's efficiency would be 29.5%.", "Spin–orbit coupling, which is left out, narrows the least direct gap by 0.08 eV, and may move the onsets by as much."]}, "run_times": {"this_property": ["HSE06 single point with band energies (4 atoms, 64 k-points, bands at 1 k-point): 12 s on 16 vCPUs (Intel Xeon).", "r²SCAN+rVV10 single point with independent-particle optics (4 atoms, 108 k-points, 67 bands, k·p interpolation between the k-points): 22 s on 4 vCPUs (Intel Xeon).", "r²SCAN+rVV10 single point with independent-particle optics (4 atoms, 108 k-points, 1 k-point for the optics, 24 empty bands): 17 s on 4 vCPUs (Intel Xeon).", "Together these used 5.8 vCPU-minutes."]}}